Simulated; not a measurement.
{"material": "amorphous Y₀.₇Pr₀.₃O₁.₅ on monolayer MoS₂", "family": "amorphous insulators on monolayer channels", "design": {"channel": "MoS2", "host": "Y", "guest": "Pr", "share": 0.3, "nitrogen": 0}, "what": "one cell of amorphous Y₀.₇Pr₀.₃O₁.₅", "formula": "Pr12Y28O60", "method": "Quenched from the melt with the learned potential PET-MAD, which also gave the vibrations, and relaxed with its cell in r²SCAN (our DFT code). The gap with vibrations is from one snapshot, so its difference from the gap at rest is noisy. A gap is at Γ. It passes over one filled level for every 20 anions, and up to as many empty ones that are spread over fewer than ten atoms. The optical permittivity is from r²SCAN in VASP.", "check_against_measurements": {"summary": "This method failed its check, against 20 barriers for holes by photoemission on MoS₂ and WS₂ of one or more layers. A change of insulator was 1.31 eV off (root mean square), where 0.5 was allowed and predicting no change gives 1.28. The values were 1.0 eV off, and the worst, one each of TiO₂ and ZnO, 2.5 eV. Three changes of channel on silica were 0.95 eV off, against 0.57. Six conduction edges by internal photoemission were from 0.4 eV too low to 1.4 eV too high. These figures are from before hydrogen was tethered to the anions in the melt. The channel's gap, which the barrier for electrons subtracts, is unchecked, as are the density, the permittivity and the bonds.", "properties": {}}, "known_limit": "Where our DFT code holds a lanthanide's 4f shell in the core, it uses pslibrary's PAW files with an added f projector. That projector was set by agreement with VASP, so a repeat in VASP isn't wholly independent.", "caveats": ["The learned potential treated Pr as La. DFT has Pr with its 4f shell in the core, so the edges leave out any 4f levels.", "By our own rule, a cell is partly crystallised if its cations' strongest Bragg peak is over half a perfect crystal's. Glassy ones have 0.15 to 0.4 of it, and some lie between.", "The hybrid's gaps of these glasses can miss those of real films by about 2 eV either way. Silica's is 9.9 eV against a measured 8.9 (Afanas'ev and Stesmans, 2000)."], "quench_ps": 13.8, "partly_crystallised": false, "density_g_cm3": 5.34, "optical_permittivity_zz": 3.91, "gap_ev": {"r2scan": 3.745, "hse06": 4.717, "dielectric_dependent_pbe0": 5.498, "dielectric_dependent_pbe0_with_vibrations": 5.165}, "cations": {"Pr": {"anions_around": 6.25, "median_bond_angstrom": 2.447}, "Y": {"anions_around": 5.964, "median_bond_angstrom": 2.282}}, "largest_force_left_ev_angstrom": 0.014, "structure_from_learned_potential": {"lattice_angstrom": [[11.757, 0.0, 0.0], [0.0, 11.757, 0.0], [0.0, 0.0, 11.757]], "sites_fractional": [["O", 0.3287, 0.2768, 0.1287], ["Pr", 0.1608, 0.9289, 0.849], ["Y", 0.2535, 0.5643, 0.464], ["Pr", 0.4306, 0.8949, 0.0051], ["O", 0.7967, 0.1214, 0.8968], ["O", 0.557, 0.6945, 0.1054], ["O", 0.2046, 0.6194, 0.2767], ["Pr", 0.5857, 0.6187, 0.9091], ["Pr", 0.2254, 0.382, 0.7111], ["Y", 0.7356, 0.7268, 0.6855], ["O", 0.0431, 0.8599, 0.2269], ["O", 0.0984, 0.35, 0.1542], ["Y", 0.9588, 0.1906, 0.827], ["Y", 0.2144, 0.2714, 0.2955], ["O", 0.0737, 0.8286, 0.9892], ["O", 0.026, 0.3498, 0.7283], ["O", 0.406, 0.2873, 0.722], ["O", 0.0659, 0.0599, 0.7246], ["Y", 0.8537, 0.2431, 0.2661], ["O", 0.4029, 0.2795, 0.3482], ["Y", 0.5274, 0.4297, 0.6896], ["Pr", 0.0452, 0.7067, 0.6329], ["O", 0.2018, 0.5854, 0.6493], ["O", 0.5371, 0.9736, 0.8276], ["O", 0.7239, 0.7495, 0.8754], ["Y", 0.7162, 0.2316, 0.5819], ["O", 0.4155, 0.5108, 0.8345], ["Y", 0.4926, 0.4414, 0.395], ["O", 0.0185, 0.5899, 0.1063], ["Y", 0.1459, 0.7291, 0.1327], ["O", 0.3268, 0.8136, 0.1647], ["O", 0.3261, 0.7967, 0.8779], ["Y", 0.5301, 0.9389, 0.641], ["O", 0.584, 0.0977, 0.5538], ["O", 0.4193, 0.6183, 0.3796], ["O", 0.6508, 0.5356, 0.375], ["O", 0.1805, 0.8454, 0.6665], ["Y", 0.2652, 0.6334, 0.8421], ["O", 0.6976, 0.4834, 0.9759], ["O", 0.3765, 0.4487, 0.5488], ["O", 0.4891, 0.9147, 0.4343], ["Y", 0.8195, 0.5232, 0.4524], ["Y", 0.2012, 0.0213, 0.6015], ["O", 0.3682, 0.0463, 0.6684], ["Y", 0.0485, 0.4996, 0.273], ["O", 0.9927, 0.6133, 0.432], ["Pr", 0.8988, 0.7792, 0.3541], ["O", 0.5617, 0.757, 0.6165], ["O", 0.5187, 0.2737, 0.9839], ["Pr", 0.4455, 0.1445, 0.8429], ["O", 0.68, 0.317, 0.7608], ["O", 0.1946, 0.231, 0.5879], ["Y", 0.9288, 0.7236, 0.9115], ["O", 0.0207, 0.2215, 0.3743], ["O", 0.8916, 0.6201, 0.7362], ["O", 0.1613, 0.416, 0.4052], ["O", 0.869, 0.4329, 0.2952], ["O", 0.8859, 0.1622, 0.637], ["O", 0.8448, 0.3889, 0.5723], ["Y", 0.7002, 0.8164, 0.1409], ["O", 0.2136, 0.3434, 0.9206], ["O", 0.7111, 0.8765, 0.3205], ["O", 0.6105, 0.9439, 0.0434], ["O", 0.7508, 0.1792, 0.4002], ["O", 0.8393, 0.8656, 0.0238], ["Y", 0.5077, 0.2511, 0.1783], ["Y", 0.3719, 0.4115, 0.0046], ["Y", 0.1949, 0.1822, 0.0409], ["Y", 0.7164, 0.9505, 0.8879], ["O", 0.4869, 0.456, 0.1852], ["Pr", 0.5854, 0.7323, 0.4285], ["Y", 0.7122, 0.2892, 0.9565], ["O", 0.9074, 0.0733, 0.2141], ["Pr", 0.4033, 0.2074, 0.5355], ["O", 0.245, 0.0597, 0.4274], ["Pr", 0.3523, 0.9703, 0.294], ["O", 0.2931, 0.5808, 0.035], ["O", 0.6623, 0.5544, 0.7299], ["Pr", 0.7063, 0.5067, 0.1774], ["Y", 0.6325, 0.0353, 0.3751], ["O", 0.0528, 0.092, 0.9595], ["Y", 0.0099, 0.2815, 0.5523], ["O", 0.7026, 0.292, 0.1522], ["O", 0.0856, 0.6019, 0.8751], ["O", 0.1866, 0.0942, 0.2049], ["O", 0.8991, 0.3555, 0.9222], ["O", 0.9881, 0.9072, 0.5003], ["O", 0.3074, 0.054, 0.9546], ["Y", 0.833, 0.4467, 0.7554], ["O", 0.7973, 0.6758, 0.221], ["O", 0.5084, 0.0766, 0.245], ["O", 0.9568, 0.8406, 0.772], ["Y", 0.3915, 0.6307, 0.1927], ["Y", 0.9071, 0.9762, 0.6498], ["Pr", 0.0507, 0.0315, 0.3443], ["O", 0.73, 0.9236, 0.6878], ["Y", 0.9737, 0.9707, 0.0788], ["O", 0.5758, 0.3429, 0.5317], ["O", 0.7797, 0.7032, 0.5037], ["Y", 0.0571, 0.4491, 0.9876]]}, "structure_after_r2scan": {"lattice_angstrom": [[11.437, 0.064, -0.021], [0.064, 11.819, 0.064], [-0.021, 0.064, 11.825]], "sites_fractional": [["O", 0.3211, 0.2944, 0.1314], ["Pr", 0.1891, 0.9466, 0.8552], ["Y", 0.2333, 0.5689, 0.4506], ["Pr", 0.4442, 0.9082, 0.015], ["O", 0.8053, 0.1162, 0.9024], ["O", 0.5755, 0.6827, 0.1175], ["O", 0.1947, 0.627, 0.2651], ["Pr", 0.5746, 0.6197, 0.9122], ["Pr", 0.2222, 0.3949, 0.7083], ["Y", 0.7354, 0.7272, 0.6976], ["O", 0.0478, 0.8631, 0.2217], ["O", 0.084, 0.3591, 0.1398], ["Y", 0.9615, 0.1871, 0.8215], ["Y", 0.2053, 0.2803, 0.2928], ["O", 0.0873, 0.8365, 0.9767], ["O", 0.0195, 0.3515, 0.7267], ["O", 0.3989, 0.2879, 0.7183], ["O", 0.0713, 0.042, 0.7187], ["Y", 0.8516, 0.2413, 0.268], ["O", 0.3948, 0.2781, 0.3514], ["Y", 0.521, 0.4298, 0.6871], ["Pr", 0.0303, 0.6907, 0.6426], ["O", 0.1969, 0.5838, 0.6349], ["O", 0.5438, 0.9836, 0.8372], ["O", 0.7145, 0.7499, 0.8833], ["Y", 0.7084, 0.2254, 0.5809], ["O", 0.4044, 0.5161, 0.8239], ["Y", 0.4846, 0.4415, 0.4005], ["O", 0.0159, 0.6004, 0.0738], ["Y", 0.1594, 0.7318, 0.1167], ["O", 0.336, 0.8186, 0.1657], ["O", 0.3586, 0.7994, 0.8857], ["Y", 0.5261, 0.9398, 0.6519], ["O", 0.5733, 0.0939, 0.5532], ["O", 0.4126, 0.6238, 0.3835], ["O", 0.6467, 0.5411, 0.3819], ["O", 0.1916, 0.8138, 0.6958], ["Y", 0.2727, 0.6628, 0.8025], ["O", 0.6826, 0.477, 0.9829], ["O", 0.3657, 0.4503, 0.5462], ["O", 0.4859, 0.9108, 0.4314], ["Y", 0.8217, 0.5268, 0.4486], ["Y", 0.1946, 0.9734, 0.5959], ["O", 0.3504, 0.035, 0.6812], ["Y", 0.0348, 0.511, 0.2473], ["O", 0.0068, 0.6175, 0.443], ["Pr", 0.9138, 0.7785, 0.3629], ["O", 0.5556, 0.7591, 0.6259], ["O", 0.5129, 0.2747, 0.9882], ["Pr", 0.4529, 0.1548, 0.8432], ["O", 0.6695, 0.3086, 0.7635], ["O", 0.1895, 0.2546, 0.5758], ["Y", 0.9388, 0.72, 0.9152], ["O", 0.0209, 0.2202, 0.3722], ["O", 0.8881, 0.6079, 0.7571], ["O", 0.1476, 0.4263, 0.3806], ["O", 0.8658, 0.4292, 0.2963], ["O", 0.8861, 0.1601, 0.6407], ["O", 0.836, 0.3898, 0.5687], ["Y", 0.7186, 0.8035, 0.1468], ["O", 0.2126, 0.3453, 0.9171], ["O", 0.7185, 0.867, 0.3269], ["O", 0.6309, 0.9363, 0.0548], ["O", 0.7543, 0.167, 0.4049], ["O", 0.8532, 0.8554, 0.0244], ["Y", 0.5015, 0.2552, 0.183], ["Y", 0.3678, 0.4207, 0.9995], ["Y", 0.1951, 0.1922, 0.0424], ["Y", 0.7249, 0.9459, 0.8919], ["O", 0.4909, 0.456, 0.1977], ["Pr", 0.5842, 0.7317, 0.4396], ["Y", 0.7118, 0.2887, 0.9631], ["O", 0.9087, 0.0783, 0.2038], ["Pr", 0.3848, 0.2039, 0.5388], ["O", 0.2404, 0.0475, 0.4354], ["Pr", 0.3497, 0.9717, 0.2926], ["O", 0.3059, 0.5889, 0.0428], ["O", 0.6553, 0.5535, 0.7346], ["Pr", 0.6984, 0.5041, 0.1815], ["Y", 0.6307, 0.0279, 0.3758], ["O", 0.0656, 0.0922, 0.9519], ["Y", 0.0051, 0.2821, 0.5484], ["O", 0.6989, 0.2935, 0.1562], ["O", 0.1031, 0.6062, 0.855], ["O", 0.1896, 0.099, 0.2056], ["O", 0.8946, 0.3512, 0.9165], ["O", 0.0111, 0.908, 0.5052], ["O", 0.3203, 0.066, 0.9642], ["Y", 0.8233, 0.4388, 0.7525], ["O", 0.8251, 0.6613, 0.2369], ["O", 0.5067, 0.0763, 0.2428], ["O", 0.9297, 0.8301, 0.7619], ["Y", 0.4004, 0.6336, 0.1967], ["Y", 0.9035, 0.9724, 0.6464], ["Pr", 0.0521, 0.033, 0.3389], ["O", 0.7226, 0.9265, 0.6883], ["Y", 0.9798, 0.9737, 0.0737], ["O", 0.5704, 0.3402, 0.5317], ["O", 0.791, 0.7037, 0.5179], ["Y", 0.0542, 0.4514, 0.967]]}, "run_times": ["r²SCAN and HSE06 on the channel in our DFT code, 2 runs (3 to 12 atoms): 8 to 30 s each on 16 vCPUs (AMD EPYC, Intel Xeon).", "melt, quench and vibrations of the glass with PET-MAD, 6 runs (100 atoms): 1,886 to 2,289 s each on 4 vCPUs (AMD EPYC).", "r²SCAN relaxation of the glass in our DFT code, 6 runs (100 atoms): 121 to 597 s each on 16 vCPUs (AMD EPYC, Intel Xeon).", "levels of the glass in our DFT code, once with HSE06 and twice with dielectric-dependent PBE0, 6 runs (100 atoms): 239 to 420 s each on 16 vCPUs (AMD EPYC, Intel Xeon).", "melt and quench of the film with PET-MAD, 16 runs (112 atoms): 1,310 to 2,266 s each on 4 vCPUs (AMD EPYC).", "relaxation of the sheet on the film with PET-MAD and D3, 16 runs (148 atoms): 244 to 1,147 s each on 4 vCPUs (AMD EPYC, Intel Xeon).", "r²SCAN+rVV10 relaxation of the stack in our DFT code, 16 runs (148 atoms): 97 to 391 s each on 16 vCPUs (AMD EPYC, Intel Xeon)."]}